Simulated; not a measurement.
{"formula": "BaAgBSe3", "space_group": "C2/m", "property": "Bader charges", "method": {"name": "r²SCAN+rVV10, with Bader's analysis of the density", "program": "our DFT code", "known_error": "In our tests on over 100 crystals, our DFT code's and VASP's mean charges of an element differed by 0.01 e in the median, and by about 0.3 e at most, in perchlorates, where our DFT code's match a calculation with all the electrons."}, "notes": ["Sites are numbered by element in the order of the structure's list, and are given only where an element's atoms differ by 0.05 e or more.", "A Bader charge is not an oxidation state: in a salt it's usually smaller, and in an alloy it also counts how the atoms share the space.", "Our own script averages the atoms' charges, and gives any maximum of the density on a bond between two like atoms of a non-metal or metalloid to those atoms.", "The remaining notes are on the crystal's structure and ground state.", "r²SCAN+rVV10 puts Cu's and Ag's filled d levels too high, so such a compound's gap is typically 0.6 to 1.1 eV too narrow, and can close."], "values": {"mean_charges_e": {"Ag": 0.24, "Ba": 1.5, "B": 0.88, "Se": -0.87}, "charges_of_unlike_sites_e": {"Se1": -0.95, "Se2": -0.83}, "mean_basin_volumes_Å3": {"Ag": 22.4, "Ba": 27.5, "B": 7.9, "Se": 31.5}}, "structure": {"cell": {"a": 11.781, "b": 6.911, "c": 8.331, "beta": 116.1}, "sites": [["Ag", "4g", 0, 0.2076, 0], ["Ba", "4i", 0.202, 0, 0.7254], ["B", "4i", 0.4607, 0, 0.2658], ["Se", "4i", 0.278, 0, 0.1627], ["Se", "8j", 0.0595, 0.2571, 0.3234]], "relaxed_in": "r²SCAN+rVV10", "starting_structure": "a calculated one from the Alexandria database"}, "ground_state": {"method": "r²SCAN+rVV10", "program": "our DFT code", "energy_above_hull_meV_per_atom": 52, "magnetic_order": "none"}, "run_times": {"this_property": ["Our DFT code, r²SCAN+rVV10 single point with Bader charges (12 atoms, 144 k-points): 21 s on 16 vCPUs (AMD EPYC)."]}}